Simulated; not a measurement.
{"formula": "Sc2TiO5", "space_group": "Pnma", "property": "lattice thermal conductivity", "of": {"temperature_K": 600}, "method": {"name": "the phonons' Boltzmann equation with three-phonon, four-phonon and isotope scattering, and wave-like tunnelling between branches, on forces from r²SCAN", "program": "The DFT code, phono3py 4.13 and FourPhonon 1.3, with our own scripts for the force constants", "known_error": "In our tests near 300 K, some in PBEsol, crystals that were too anharmonic for this method or had imaginary modes came out at 0.3 to 4 times the measured value."}, "notes": ["The crystal is taken as perfectly ordered, and any mixing of its elements on one kind of site, as in a solid solution, would usually lower the conductivity, and greatly if their masses differ widely.", "An element's sites are numbered in the order in which the structure lists them.", "Wavevectors q are in the reciprocal axes of the conventional cell.", "The remaining notes are on the crystal's structure and ground state.", "In a wide-gap oxide of Ti, V, Nb, Ta, Mo or W, the gap in r²SCAN is typically 0 to 15% below the measured edge of absorption, by our tests."], "caution": "Some of these results are doubtful; see the notes after them.", "values": {"conductivity_W_per_m_K": null}, "structure": {"cell": {"a": 7.02, "b": 3.515, "c": 14.432}, "sites": [["Sc", "4c", 0.0715, 0.25, 0.0968], ["Sc", "4c", 0.1484, 0.25, 0.7264], ["Ti", "4c", 0.1278, 0.25, 0.4285], ["O", "4c", 0.2879, 0.25, 0.3284], ["O", "4c", 0.353, 0.25, 0.5063], ["O", "4c", 0.3706, 0.25, 0.1486], ["O", "4c", 0.4232, 0.25, 0.6855], ["O", "4c", 0.4394, 0.25, 0.9461]], "relaxed_in": "r²SCAN", "starting_structure": "a calculated one from the Alexandria database"}, "ground_state": {"method": "r²SCAN", "program": "dft", "energy_above_hull_meV_per_atom": 32, "magnetic_order": "none"}, "notes_on_the_results": {"notes": ["The conductivity isn't settled, since at 600 K the calculated widths of its phonons are on average 31.2% of their frequencies, counting none as over 100%, and we trust this perturbation theory only up to 8%. The fitted force constants give no imaginary phonon.", "The solution itself came to 1.77 W/(m K), as a mean over directions. That and the figures below may be far off, and count as no values. In our tests, crystals that were too anharmonic mostly came out at 0.4 to 0.9 times their measured conductivities, but CuI at 4 times. The force constants were fitted to the forces in 46 randomly displaced supercells, with Born charges found by perturbation theory with r²SCAN.", "By direction, the solution came to 1.80 W/(m K) along a, 2.02 along b and 1.51 along c.", "The heat capacity is 3.43 MJ/(m³ K). In displacements as large as classical thermal motion's, the cubic forces are 20% of the harmonic ones. The strongest bonds set that figure, which says little of a loosely held atom. Over all the modes, most of which carry little heat, the phonons' widths are on average 31.2% of their frequencies. Four-phonon collisions make 28% of the scattering of those that carry the heat.", "Half of the heat is carried by phonons below 190 cm⁻¹, and nine tenths below 831, in a spectrum that reaches 922. Half is carried by free paths of over 0.48 nm, in modes that hold 1.6% of the heat capacity. Half is carried by phonons that are faster than 3.9 km/s, and half by those that live longer than 0.11 ps. These medians follow whichever modes still carry the heat, so more scattering can raise them.", "By frequency, in steps of 100 cm⁻¹ from zero, the shares of the heat are 40, 11, 8, 7, 6, 5, 4, 8 and 12%, with 1% above 900. By branch, counted from the lowest at each wavevector, the first 6 carry 8, 24, 5, 1, 2 and 1%, and the other 90 together 59%.", "These are the 8 modes with the largest shares of the heat on this mesh of 165 wavevectors, each with its number of equivalent wavevectors, its frequency, speed and lifetime, and their joint share: branch 2 at q = (1/5, 0, 0), ×2, 49 cm⁻¹, 5.0 km/s, 3.7 ps, 7.6%; branch 2 at q = (0, 1/11, 0), ×2, 45 cm⁻¹, 5.3 km/s, 3.6 ps, 7.4%; branch 3 at q = (0, 0, 1/3), ×2, 53 cm⁻¹, 5.7 km/s, 0.92 ps, 2.0%; branch 3 at q = (1/5, 0, 0), ×2, 79 cm⁻¹, 8.0 km/s, 0.38 ps, 2.0%; branch 2 at q = (0, 0, 1/3), ×2, 33 cm⁻¹, 4.2 km/s, 1.7 ps, 2.0%; branch 2 at q = (1/5, 0, 1/3), ×4, 57 cm⁻¹, 4.5 km/s, 0.75 ps, 2.0%; branch 1 at q = (1/5, 0, 0), ×2, 41 cm⁻¹, 4.2 km/s, 1.2 ps, 1.8%; branch 2 at q = (1/5, 1/11, 1/3), ×8, 63 cm⁻¹, 3.7 km/s, 0.56 ps, 1.7%. The modes nearest Γ also stand for the longer waves that the mesh misses, so their shares, and those of the lowest frequencies, depend on the mesh. The four-phonon rates are sampled at random, so the lifetime and share of a mode that is scattered mostly that way can be far off.", "It would be 11% higher without four-phonon scattering, the same with one isotope of each element, and the same by relaxation times. Tunnelling between modes gives 80% of it, or 1.4 W/(m K), which is left out of the shares of the heat above. Our own correction for the longest sound waves, which phono3py's mesh samples poorly, gives 3% of the conductivity. In grains of 100 nm, whose walls scatter every phonon, it is 1.76 W/(m K), or 99% as much. That includes 1.4 W/(m K) of tunnelling, which was calculated again with the walls' scattering added to the modes' widths. Of the heat in those grains, tunnelling aside, half is carried below 217 cm⁻¹ and nine tenths below 831, and the lowest three branches carry 34%. With tunnelling, the conductivity within such a grain is 1.77 W/(m K) along a, 2.00 along b and 1.51 along c. Tunnelling isn't calculated again for the mean values without four-phonon scattering and with one isotope of each element, but is held at 1.4 W/(m K).", "By the fitted force constants, the lowest optical mode at Γ is 68 cm⁻¹, moving the atoms mostly along b, with 45% of its kinetic energy on Sc (28% on Sc2 and 17% on Sc1), 30% on O and 24% on Ti; and the lowest mode of the waves that double the cell, at q = (1/2, 1/2, 1/2), is 42 cm⁻¹, with 53% of its kinetic energy on Sc (50% on Sc2) and 44% on O (26% on O5). A mode can be low because its atoms are heavy, so these shares needn't show which atom is held most loosely.", "At 600 K its phonons are strongly damped. Heat then also shifts their frequencies, which is left out, and can change the value by a third or more.", "A separate calculation of its harmonic spectrum, by frozen waves, found no imaginary mode at its own wavevectors.", "The remaining notes are on the crystal's structure and ground state.", "The crystal lies 32 meV per atom above another structure of this formula, one from the Materials Project in space group Cmc2_1."]}, "run_times": {"this_property": ["Drawing of randomly displaced supercells: 2 s on 4 vCPUs (AMD EPYC).", "r²SCAN single point, 50 runs: from 11 s (128 atoms, 2 k-points) to 66 s (160 atoms, 6 k-points) on 16 vCPUs, summing to 18 min.", "r²SCAN DFPT permittivity and Born charges with their ground state (32 atoms, 30 k-points, further k-points of its own for the field's response): 31 s on 16 vCPUs (AMD EPYC).", "phono3py and FourPhonon, phonon Boltzmann transport with three-phonon scattering and randomly sampled four-phonon processes, after a fit of force constants to given forces (32 atoms, 165 three-phonon q-points): 7.7 min on 16 vCPUs (AMD EPYC).", "Together these used 7.0 vCPU-hours."]}}